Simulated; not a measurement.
{"material": "amorphous Al₀.₉Er₀.₁O₁.₅ on InAlAs₂", "family": "amorphous insulators on silicon, germanium and other cubic channels", "design": {"channel": "InAlAs2", "host": "Al", "guest": "Er", "share": 0.1, "nitrogen": 0}, "what": "one cell of amorphous Al₀.₉Er₀.₁O₁.₅", "formula": "Al43Er5O72", "method": "Quenched from the melt with the learned potential PET-MAD, which also gave the vibrations, and relaxed with its cell in r²SCAN (our DFT code). The gap with vibrations is from one snapshot, so its difference from the gap at rest is noisy. A gap is at Γ. It passes over one filled level for every 20 anions, and up to as many empty ones that are spread over fewer than ten atoms. Our DFT code is version 0.2.0, and VASP is version 6.6.1, in our patched build r10. PET-MAD gives forces in two ways, as the gradient of its energy and by a quicker direct prediction, which needn't agree with it. This cell was quenched with the gradient, and the glasses in the method's own check against measurements with the direct forces. The optical permittivity is from r²SCAN in VASP.", "check_against_measurements": {"summary": "This method failed its check, against internal photoemission from one group on 12 channels and photoemission from seven groups on silicon. Between channels, a change in the insulator's conduction edge over the channel's valence edge was 0.68 eV off (root mean square), where 0.5 was allowed and predicting no change gives 0.70. A change of insulator was 0.69 eV off for electrons, against 0.64, and 0.87 for holes, against 0.92. Without silica, both were about twice as far off as predicting no change. Against internal photoemission, the conduction edges of insulators other than silica lay 0.5 eV too low on silicon, on average, and 0.5 eV too high on germanium. Barriers for holes were 0.7 eV too high on average, and Al₂O₃'s and HfO₂'s on silicon 0.9 to 2.3 eV too high. Nine of the alloy channels weren't compared, SiGe among them. The channel's gap, which the barrier for electrons subtracts, is unchecked, as are the density, the permittivity and the bonds.", "properties": {}}, "known_limit": "Where our DFT code holds a lanthanide's 4f shell in the core, it uses pslibrary's PAW files with an added f projector. That projector was set by agreement with VASP, so a repeat in VASP isn't wholly independent.", "caveats": ["The learned potential treated Er as Y. DFT has Er with its 4f shell in the core, so the edges leave out any 4f levels.", "By our own rule, a cell is partly crystallised if its cations' strongest Bragg peak is over half a perfect crystal's. Glassy ones have 0.15 to 0.4 of it, and some lie between.", "The hybrid's gaps of these glasses can miss those of real films by about 2 eV either way. Silica's is 9.9 eV against a measured 8.9 (Afanas'ev and Stesmans, 2000)."], "quench_ps": 13.8, "partly_crystallised": false, "density_g_cm3": 3.721, "optical_permittivity_zz": 2.819, "gap_ev": {"r2scan": 4.406, "hse06": 5.474, "dielectric_dependent_pbe0": 7.26, "dielectric_dependent_pbe0_with_vibrations": 7.005}, "cations": {"Al": {"anions_around": 4.302, "median_bond_angstrom": 1.791}, "Er": {"anions_around": 7.0, "median_bond_angstrom": 2.278}}, "largest_force_left_ev_angstrom": 0.017, "structure_from_learned_potential": {"lattice_angstrom": [[11.204, 0.0, 0.0], [0.0, 11.204, 0.0], [0.0, 0.0, 11.204]], "sites_fractional": [["O", 0.6651, 0.5367, 0.0329], ["O", 0.1224, 0.5279, 0.2496], ["O", 0.6396, 0.4061, 0.813], ["O", 0.7426, 0.8631, 0.3598], ["O", 0.7019, 0.3067, 0.0683], ["O", 0.3397, 0.4603, 0.3258], ["O", 0.9228, 0.9034, 0.2256], ["Al", 0.3464, 0.3784, 0.47], ["Er", 0.7361, 0.8749, 0.1559], ["O", 0.3109, 0.1554, 0.9919], ["O", 0.5965, 0.503, 0.259], ["O", 0.5054, 0.1528, 0.1332], ["O", 0.4369, 0.6559, 0.4012], ["O", 0.6755, 0.1079, 0.4185], ["Al", 0.2253, 0.8584, 0.2016], ["O", 0.4206, 0.0522, 0.6646], ["Al", 0.0947, 0.0155, 0.3919], ["Al", 0.5659, 0.0757, 0.0143], ["Er", 0.223, 0.001, 0.6736], ["Er", 0.9853, 0.2293, 0.807], ["O", 0.7209, 0.053, 0.0358], ["Al", 0.4014, 0.7705, 0.5051], ["Al", 0.6255, 0.3975, 0.97], ["Al", 0.5972, 0.2397, 0.4781], ["Al", 0.7262, 0.491, 0.3468], ["Er", 0.7663, 0.0062, 0.8278], ["Al", 0.2115, 0.3636, 0.2719], ["O", 0.7911, 0.2062, 0.8407], ["O", 0.8029, 0.3789, 0.6594], ["Al", 0.1933, 0.0565, 0.9543], ["Al", 0.8001, 0.1953, 0.3523], ["Al", 0.0112, 0.931, 0.1023], ["O", 0.3167, 0.258, 0.2143], ["O", 0.4772, 0.4392, 0.5662], ["Al", 0.5712, 0.6003, 0.1368], ["Er", 0.4984, 0.3349, 0.2137], ["Al", 0.406, 0.859, 0.912], ["O", 0.8401, 0.5258, 0.2321], ["O", 0.9178, 0.4956, 0.4516], ["O", 0.6734, 0.9123, 0.6685], ["Al", 0.897, 0.8484, 0.3749], ["O", 0.3298, 0.9729, 0.169], ["Al", 0.4789, 0.6763, 0.7788], ["O", 0.4115, 0.5311, 0.8199], ["O", 0.4621, 0.6737, 0.6158], ["Al", 0.8975, 0.3669, 0.5382], ["O", 0.5618, 0.9542, 0.2531], ["O", 0.391, 0.2877, 0.7838], ["O", 0.9525, 0.2166, 0.0065], ["Al", 0.465, 0.8656, 0.1699], ["Al", 0.3968, 0.4294, 0.7057], ["O", 0.9149, 0.9267, 0.981], ["Al", 0.8909, 0.7783, 0.9371], ["Al", 0.8266, 0.5551, 0.0625], ["O", 0.4999, 0.9294, 0.017], ["O", 0.4581, 0.2689, 0.4186], ["O", 0.4247, 0.7064, 0.9407], ["O", 0.1015, 0.0621, 0.0872], ["Al", 0.7493, 0.758, 0.6857], ["O", 0.6802, 0.5731, 0.4712], ["O", 0.2571, 0.916, 0.9087], ["Al", 0.3492, 0.3024, 0.9438], ["Al", 0.1651, 0.7473, 0.9358], ["O", 0.8002, 0.813, 0.8213], ["O", 0.2672, 0.4307, 0.6162], ["O", 0.2046, 0.6187, 0.0212], ["O", 0.2545, 0.4174, 0.9872], ["Al", 0.0259, 0.1946, 0.1577], ["Al", 0.1297, 0.4815, 0.0844], ["O", 0.8633, 0.8014, 0.5722], ["O", 0.1981, 0.3246, 0.4228], ["O", 0.959, 0.9688, 0.457], ["O", 0.8269, 0.7146, 0.0645], ["O", 0.6021, 0.222, 0.6397], ["Al", 0.5214, 0.9286, 0.6519], ["O", 0.8607, 0.1767, 0.2093], ["O", 0.5797, 0.7505, 0.1576], ["Al", 0.7429, 0.5264, 0.7584], ["O", 0.8372, 0.6123, 0.6662], ["Al", 0.9874, 0.5453, 0.8831], ["O", 0.0794, 0.6122, 0.6022], ["O", 0.0778, 0.1501, 0.3115], ["Al", 0.6207, 0.9532, 0.3946], ["O", 0.0755, 0.8705, 0.6722], ["O", 0.6373, 0.6497, 0.7513], ["O", 0.1266, 0.8262, 0.0808], ["Al", 0.9769, 0.5619, 0.3101], ["O", 0.9141, 0.2368, 0.4514], ["Al", 0.0808, 0.2288, 0.4641], ["O", 0.9573, 0.7009, 0.3867], ["O", 0.8325, 0.5293, 0.8882], ["Al", 0.8039, 0.1932, 0.0555], ["O", 0.4804, 0.3571, 0.0058], ["Al", 0.9262, 0.6465, 0.541], ["O", 0.0618, 0.4399, 0.7979], ["O", 0.1455, 0.0952, 0.5243], ["O", 0.5658, 0.11, 0.86], ["O", 0.1428, 0.1151, 0.8187], ["O", 0.1042, 0.3324, 0.1584], ["O", 0.2693, 0.8185, 0.5665], ["O", 0.2296, 0.7096, 0.794], ["Al", 0.9459, 0.9339, 0.6118], ["Al", 0.5327, 0.5777, 0.5101], ["Al", 0.486, 0.1688, 0.7412], ["Al", 0.1635, 0.7398, 0.6584], ["O", 0.9096, 0.0542, 0.7045], ["Al", 0.7084, 0.2863, 0.7395], ["O", 0.0415, 0.3305, 0.5987], ["O", 0.5059, 0.8932, 0.4953], ["Al", 0.1181, 0.4615, 0.6527], ["O", 0.9838, 0.5099, 0.0378], ["O", 0.7075, 0.3285, 0.3888], ["O", 0.3435, 0.7579, 0.2174], ["Al", 0.3465, 0.5634, 0.9734], ["Al", 0.3522, 0.1248, 0.1459], ["O", 0.4193, 0.5524, 0.1248], ["O", 0.1543, 0.8927, 0.3295], ["Al", 0.3651, 0.6072, 0.2673], ["O", 0.4635, 0.8425, 0.7684], ["O", 0.0172, 0.7015, 0.8883]]}, "structure_after_r2scan": {"lattice_angstrom": [[11.425, 0.013, 0.313], [0.013, 11.241, 0.068], [0.313, 0.068, 10.948]], "sites_fractional": [["O", 0.6682, 0.5306, 0.0409], ["O", 0.1165, 0.5187, 0.2499], ["O", 0.6415, 0.408, 0.8192], ["O", 0.7421, 0.8642, 0.3611], ["O", 0.6973, 0.2979, 0.0765], ["O", 0.3311, 0.4638, 0.3297], ["O", 0.9206, 0.8991, 0.221], ["Al", 0.3404, 0.3747, 0.4701], ["Er", 0.7395, 0.8701, 0.1572], ["O", 0.3092, 0.1638, 0.9946], ["O", 0.5851, 0.497, 0.2654], ["O", 0.499, 0.1504, 0.136], ["O", 0.4398, 0.6585, 0.3989], ["O", 0.6712, 0.1073, 0.42], ["Al", 0.2266, 0.8586, 0.1956], ["O", 0.4267, 0.0565, 0.6653], ["Al", 0.0936, 0.0138, 0.3889], ["Al", 0.5682, 0.0716, 0.019], ["Er", 0.2291, 0.9989, 0.6744], ["Er", 0.9843, 0.2234, 0.8025], ["O", 0.7211, 0.0484, 0.0366], ["Al", 0.4105, 0.7709, 0.51], ["Al", 0.6287, 0.3935, 0.9783], ["Al", 0.5914, 0.2403, 0.4785], ["Al", 0.7147, 0.4833, 0.343], ["Er", 0.7659, 0.0084, 0.8251], ["Al", 0.205, 0.366, 0.2717], ["O", 0.7911, 0.2062, 0.8381], ["O", 0.7988, 0.3866, 0.6586], ["Al", 0.1983, 0.0697, 0.946], ["Al", 0.7999, 0.194, 0.3587], ["Al", 0.0134, 0.9311, 0.0955], ["O", 0.3146, 0.2625, 0.2161], ["O", 0.4709, 0.4375, 0.5603], ["Al", 0.5692, 0.5988, 0.1406], ["Er", 0.4927, 0.3286, 0.2166], ["Al", 0.4055, 0.8666, 0.9077], ["O", 0.8364, 0.5208, 0.2369], ["O", 0.9349, 0.4969, 0.4584], ["O", 0.6792, 0.9185, 0.6683], ["Al", 0.8942, 0.8494, 0.3779], ["O", 0.3302, 0.9745, 0.1728], ["Al", 0.484, 0.6776, 0.7799], ["O", 0.4114, 0.5338, 0.8208], ["O", 0.4667, 0.669, 0.6164], ["Al", 0.9009, 0.3683, 0.5403], ["O", 0.5656, 0.9513, 0.2489], ["O", 0.395, 0.2922, 0.7872], ["O", 0.9502, 0.2151, 0.0028], ["Al", 0.4679, 0.8638, 0.1697], ["Al", 0.3915, 0.4326, 0.7061], ["O", 0.9195, 0.9241, 0.9768], ["Al", 0.8904, 0.7788, 0.9335], ["Al", 0.8246, 0.5526, 0.0652], ["O", 0.5001, 0.9281, 0.0137], ["O", 0.455, 0.2657, 0.4192], ["O", 0.4154, 0.7129, 0.9402], ["O", 0.0999, 0.0633, 0.081], ["Al", 0.7522, 0.7607, 0.6864], ["O", 0.6793, 0.5674, 0.4708], ["O", 0.2754, 0.9457, 0.886], ["Al", 0.356, 0.3084, 0.9507], ["Al", 0.1548, 0.7337, 0.9369], ["O", 0.8013, 0.8175, 0.8212], ["O", 0.2645, 0.426, 0.6198], ["O", 0.1994, 0.6158, 0.0267], ["O", 0.2601, 0.4212, 0.9924], ["Al", 0.0233, 0.1933, 0.1548], ["Al", 0.1254, 0.4763, 0.0821], ["O", 0.8718, 0.8044, 0.5693], ["O", 0.1944, 0.3205, 0.4266], ["O", 0.9545, 0.9743, 0.4529], ["O", 0.8244, 0.7117, 0.0652], ["O", 0.6037, 0.2277, 0.6415], ["Al", 0.5302, 0.936, 0.6522], ["O", 0.8616, 0.1724, 0.2114], ["O", 0.5816, 0.7486, 0.1572], ["Al", 0.7436, 0.5268, 0.7589], ["O", 0.8392, 0.6168, 0.6661], ["Al", 0.9827, 0.5395, 0.8816], ["O", 0.0847, 0.6139, 0.6029], ["O", 0.0772, 0.1495, 0.3101], ["Al", 0.6214, 0.9554, 0.3915], ["O", 0.0793, 0.8735, 0.6678], ["O", 0.6407, 0.653, 0.7562], ["O", 0.1353, 0.8329, 0.068], ["Al", 0.9724, 0.5592, 0.3086], ["O", 0.9114, 0.2387, 0.4535], ["Al", 0.0777, 0.2227, 0.4656], ["O", 0.9546, 0.7007, 0.3798], ["O", 0.8321, 0.5251, 0.8891], ["Al", 0.8033, 0.1889, 0.0574], ["O", 0.483, 0.3576, 0.0133], ["Al", 0.936, 0.6477, 0.5402], ["O", 0.0617, 0.4352, 0.7995], ["O", 0.1421, 0.0881, 0.5239], ["O", 0.5691, 0.1129, 0.8617], ["O", 0.1438, 0.1226, 0.8098], ["O", 0.1035, 0.3275, 0.1555], ["O", 0.276, 0.8202, 0.5643], ["O", 0.2269, 0.7196, 0.794], ["Al", 0.9527, 0.9359, 0.6111], ["Al", 0.5313, 0.5738, 0.5033], ["Al", 0.4869, 0.1707, 0.7458], ["Al", 0.165, 0.7427, 0.656], ["O", 0.914, 0.054, 0.707], ["Al", 0.7073, 0.2879, 0.7413], ["O", 0.0367, 0.325, 0.6035], ["O", 0.5116, 0.8933, 0.4978], ["Al", 0.1158, 0.4575, 0.6486], ["O", 0.9813, 0.5079, 0.0403], ["O", 0.705, 0.3251, 0.3888], ["O", 0.342, 0.7589, 0.2167], ["Al", 0.3452, 0.5682, 0.9782], ["Al", 0.3474, 0.1268, 0.1482], ["O", 0.4205, 0.5574, 0.1248], ["O", 0.1441, 0.888, 0.3234], ["Al", 0.3637, 0.6096, 0.2711], ["O", 0.4707, 0.841, 0.7632], ["O", 0.0133, 0.6949, 0.8863]]}, "run_times": ["r²SCAN and HSE06 on the channel's crystal in our DFT code (8 atoms): 322 s on 16 vCPUs (Intel Xeon).", "melt and quench of the insulator on the channel with PET-MAD, 10 runs (265 atoms): 806 to 1,830 s each on 16 vCPUs (AMD EPYC, Intel Xeon).", "r²SCAN relaxation of the stack in our DFT code, 10 runs (265 atoms): 168 to 644 s each on 16 vCPUs (AMD EPYC, Intel Xeon).", "melt, quench and vibrations of the glass with PET-MAD, on its energy's gradient, 6 runs (120 atoms): 4,378 to 6,152 s each on 4 vCPUs (AMD EPYC).", "r²SCAN relaxation of the glass in our DFT code, 6 runs (120 atoms): 99 to 386 s each on 16 vCPUs (AMD EPYC, Intel Xeon).", "levels of the glass in our DFT code, once with HSE06 and twice with dielectric-dependent PBE0, 6 runs (120 atoms): 188 to 374 s each on 16 vCPUs (AMD EPYC, Intel Xeon)."]}